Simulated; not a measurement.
{"formula": "Bi2Sn3Te6", "space_group": "R3m", "property": "Mössbauer parameters", "of": {"nucleus": "119Sn"}, "method": {"name": "r²SCAN+rVV10", "program": "dft", "known_error": "In our tests its isomer shifts missed 27 measured ones by 0.12 mm/s on average, and its splittings were typically a quarter off, and too large for tin(II)."}, "notes": ["The parameters are for atoms at rest. Velocities are for the γ ray of 23.87 keV. The splitting has the sign of eQVzz, for the excited level's tabulated quadrupole moment Q of −132 mb (Stone, IAEA, INDC(NDS)-0833, 2021). A site's number counts its element's sites in the structure's order.", "The isomer shift is against CaSnO₃ or SnO₂, from the density at the nucleus by a straight line that is fitted to the measured shifts of 27 sites. How well it ranks similar crystals hasn't been tested.", "Spin–orbit coupling is left out, which can move the gradients at and beside Bi, Sn and Te. In our tests it moved some heavy elements' by next to nothing, and Bi's in Bi₂Se₃ by over half."], "caution": "The crystal's structure or ground state is in some doubt; see the notes after the results.", "structure": {"cell": {"a": 4.404, "c": 66.009}, "sites": [["Bi", "3a", 0, 0, 0], ["Bi", "3a", 0, 0, 0.2721], ["Sn", "3a", 0, 0, 0.4535], ["Sn", "3a", 0, 0, 0.5444], ["Sn", "3a", 0, 0, 0.7275], ["Te", "3a", 0, 0, 0.0846], ["Te", "3a", 0, 0, 0.188], ["Te", "3a", 0, 0, 0.3598], ["Te", "3a", 0, 0, 0.6365], ["Te", "3a", 0, 0, 0.8101], ["Te", "3a", 0, 0, 0.9128]], "relaxed_in": "r²SCAN+rVV10", "starting_structure": "a calculated one from the Alexandria database"}, "values": {"sites": {"Sn1": {"isomer_shift_mm_per_s": 3.15, "quadrupole_splitting_mm_per_s": 0.35, "Vzz_1e21_V_per_m2": -4.27, "asymmetry": 0, "Vzz_axis": "along c"}, "Sn2": {"isomer_shift_mm_per_s": 3.05, "quadrupole_splitting_mm_per_s": 0.38, "Vzz_1e21_V_per_m2": -4.63, "asymmetry": 0, "Vzz_axis": "along c"}, "Sn3": {"isomer_shift_mm_per_s": 3.2, "quadrupole_splitting_mm_per_s": 0.34, "Vzz_1e21_V_per_m2": -4.14, "asymmetry": 0, "Vzz_axis": "along c"}}, "mean_isomer_shift_mm_per_s": 3.14}, "ground_state": {"method": "r²SCAN+rVV10", "program": "dft", "energy_above_hull_meV_per_atom": 30, "magnetic_order": "none"}, "notes_on_the_results": {"notes": ["By Löwdin's projections, Sn1's valence shell holds 1.82 s and 2.10 p electrons, of which the p orbital along the axis of Vzz holds 0.76 electrons, and the two across it 0.67 each on average; Sn2's valence shell holds 1.80 s and 2.15 p electrons, of which the p orbital along the axis of Vzz holds 0.78 electrons, and the two across it 0.68 each on average; Sn3's valence shell holds 1.83 s and 2.11 p electrons, of which the p orbital along the axis of Vzz holds 0.76 electrons, and the two across it 0.68 each on average. These counts move charge from anions to cations, so they compare only between sites with like neighbours, and to about 0.03 electron. In our tests an imbalance of under 0.2 electron followed the gradient poorly. In a few test crystals an s electron was worth about +3.6 mm/s of shift, and a p electron −0.4.", "The remaining notes are on the crystal's structure and ground state.", "Another structure of this formula, one built by analogy with a form of Pb₃Bi₂Te₆, in space group R-3m, lies 27 meV per atom below the crystal.", "The ground state's bands, in r²SCAN+rVV10, touch or overlap only slightly, and that functional can close a real gap."]}, "run_times": {"this_property": ["r²SCAN+rVV10 single point with electric field gradients, 2 runs (11 atoms): 24 s (242 k-points) and 36 s (529 k-points) on 16 vCPUs (AMD EPYC).", "r²SCAN+rVV10 single point (11 atoms, 242 k-points): 30 s on 16 vCPUs (AMD EPYC).", "Together these used 24 vCPU-minutes."]}}